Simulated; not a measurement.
{"formula": "YRhSn", "space_group": "P-62m", "property": "electron–phonon coupling and superconductivity", "method": {"name": "An attempt at harmonic phonons and their coupling to the electrons by linear response in r²SCAN, without spin–orbit coupling, and then at the isotropic Eliashberg equations, with an assumed μ* of 0.13, the conventional value (arXiv:cond-mat/9604124), which we take at the phonons' root mean square energy", "program": "dft", "known_error": "In our tests, several metals that have been made had an imaginary phonon in PBEsol, and of the 48 that didn't, three had one in r²SCAN."}, "notes": ["The DFT code relaxed the crystal again in r²SCAN, where its volume is the same. Linear response gave its harmonic phonons and their coupling to the electrons, on a mesh that stands for a supercell 15 Å wide. The electrons' smearing of 0.4 eV, with which the phonons were calculated, can hide a weak charge-density wave. For the sums over the Fermi surface, the phonons and their coupling were interpolated onto a much denser mesh."], "caution": "Some of these results are doubtful; see the notes after them.", "values": {"electron_phonon_coupling_lambda": null, "superconducting_temperature_K": null}, "structure": {"cell": {"a": 7.556, "c": 3.812}, "sites": [["Y", "3f", 0.4056, 0, 0], ["Rh", "1a", 0, 0, 0], ["Rh", "2d", "1/3", "2/3", 0.5], ["Sn", "3g", 0.7383, 0, 0.5]], "relaxed_in": "r²SCAN", "starting_structure": "a calculated one from the Materials Project"}, "ground_state": {"method": "r²SCAN", "program": "dft", "energy_above_hull_meV_per_atom": 0, "magnetic_order": "none"}, "notes_on_the_results": {"notes": ["No value is given. Its phonons are real at the calculated wavevectors but come out imaginary between them, as they do in a crystal that is nearly unstable, or on a mesh that is too coarse. There were 2 runs, in which the phonons' mesh, the k-points and the Fermi surface's mesh stood for supercells of the following widths. At 11, 34 and 91 Å, a calculated phonon was imaginary, at 1.5i meV. At 15, 30 and 106 Å, some phonons came out imaginary between the calculated wavevectors, and λ was 0.64. No larger mesh was tried, by our limits on a calculation's memory and time.", "The run's numbers follow all the same. They may be far off.", "Coupling: λ = 0.64, with 0.53 states per eV per atom at r²SCAN's Fermi level. The density of states is averaged over much less than 0.1 eV, and a mean over that range differs from it. The phonons that couple have a logarithmic mean of 7.3 meV and a root mean square of 11.8 meV, so λ⟨ω²⟩ = 89 meV². That product goes inversely as the mass of the atoms that move, so it weighs light atoms most, and compares the strength of scattering only between crystals of like masses. The highest phonon is 24.7 meV.", "Phonons under 8.6 meV give half of λ. By wavevector, the 23% of the zone that couples most strongly gives half. The three lowest of the 27 branches give 52%. By the atoms that move, Y gives 0.16, Rh gives 0.23 and Sn gives 0.25.", "Transition: the isotropic Eliashberg equations give 1.4 K with an assumed repulsion of μ* = 0.13 at the phonons' root mean square energy, 2.0 K with 0.10 and 0.88 K with 0.16. McMillan's formula gives 1.7 K, and Allen and Dynes's 1.8 K.", "The anisotropic equations, which let the gap vary over the Fermi surface as it can in a clean crystal, and follow the density of states away from the Fermi level, give 3.6 K. At a quarter of that temperature, the middle 90% of the states at the Fermi level have gaps of 0.13 to 0.76 meV, a spread of 253% of their mean. They fall into two groups, with about 85% of the states near 0.14 and the rest near 0.74 meV.", "The coupling makes the electrons 1 + λ = 1.64 times as heavy, and with that their heat capacity over the temperature is γ = 6.11 mJ/(mol K²) per formula unit. The bands alone give a plasma energy of E = 3.3 eV and a Fermi speed of v = 0.41 × 10⁶ m/s, in the mean over directions. Without defects, the London penetration depth is then ħc√(1 + λ)/E = 76 nm. Mitrović's fit gives a superconducting gap of Δ = 0.209 meV for the isotropic transition, and so a coherence length of ħv/(πΔ(1 + λ)) = 252 nm.", "With an eighth of the points on the mesh for the Fermi surface, λ comes out 10% higher, and the transition 0.4 K higher. That is usually mostly the coarser mesh's own error, and no error bar. The full mesh's density of states is within 3% of the converged one. These numbers are from the run at 15, 30 and 106 Å. The usual correction of the interpolated phonons, from the Fermi surface's mesh, couldn't be had, so they are interpolated plainly, which can put λ a fifth or more off."]}, "run_times": {"this_property": ["r²SCAN single point, 2 runs (9 atoms): 8 s (54 k-points) and 32 s (637 k-points) on 4 vCPUs (AMD EPYC).", "r²SCAN relaxation (9 atoms, 250 k-points, 2 steps): 24 s on 4 vCPUs (AMD EPYC).", "r²SCAN DFPT electron–phonon coupling with its ground state, Boltzmann resistivity and Eliashberg equations, stopped early after an imaginary phonon (9 atoms, 324 k-points, 12-point q-mesh): 27 min on 60 vCPUs (AMD EPYC).", "r²SCAN DFPT electron–phonon coupling with its ground state, Boltzmann resistivity and Eliashberg equations (9 atoms, 128 k-points, 16-point q-mesh, 5,488-point fine k- and q-mesh): 26 min on 60 vCPUs (AMD EPYC).", "Together these used 54 vCPU-hours."]}}